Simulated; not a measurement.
{"formula": "CaRuO3", "space_group": "R-3c", "property": "Bader charges", "method": {"name": "r²SCAN, with Bader's analysis of the density", "program": "our DFT code", "known_error": "In our tests on over 100 crystals, our DFT code's and VASP's mean charges of an element differed by 0.01 e in the median, and by about 0.3 e at most, in perchlorates, where our DFT code's match a calculation with all the electrons."}, "notes": ["A Bader charge is not an oxidation state: in a salt it's usually smaller, and in an alloy it also counts how the atoms share the space.", "Our own script averages the atoms' charges, and gives any maximum of the density on a bond between two like atoms of a non-metal or metalloid to those atoms.", "Electrons between the atoms, as in an electride, count as an atom's unless the density has a maximum there.", "The remaining notes are on the crystal's structure and ground state.", "Without a U, r²SCAN can turn an insulating oxide or halide with moments into a metal.", "r²SCAN can give a metal moments that are too large, or that the real one lacks, and can choose the wrong order."], "caution": "The crystal's structure or ground state is in some doubt; see the notes after the results.", "structure": {"cell": {"a": 5.515, "c": 13.002}, "sites": [["Ca", "6a", 0, 0, 0.25], ["Ru", "6b", 0, 0, 0], ["O", "18e", 0.4154, 0, 0.25]], "relaxed_in": "r²SCAN", "starting_structure": "a calculated one from the Open Quantum Materials Database"}, "values": {"mean_charges_e": {"Ca": 1.61, "Ru": 1.84, "O": -1.15}, "mean_basin_volumes_Å3": {"Ca": 11.5, "Ru": 10.5, "O": 11.7}}, "ground_state": {"method": "r²SCAN", "program": "our DFT code", "energy_above_hull_meV_per_atom": 30, "magnetic_order": "ferromagnetic"}, "notes_on_the_results": {"notes": ["The remaining notes are on the crystal's structure and ground state.", "The crystal lies 30 meV per atom above another structure of this formula, a measured one (COD 1533864) in space group Pnma.", "The Ru ions lie on a symmetry axis and, by a rough count from the net moment, may have their d level partly filled, and no run started from a Jahn–Teller distortion that alternates from ion to ion. So r²SCAN could have missed a gap that needs such a distortion, or an order of the orbitals or charges.", "The ground state leaves out spin–orbit coupling, which is strong on Ru, and can change or remove the moments, and with them the order and any gap."]}, "run_times": {"this_property": ["Our DFT code, r²SCAN single point with Bader charges (10 atoms, 1,024 k-points, spin-polarised): 19 s on 16 vCPUs (AMD EPYC)."]}}